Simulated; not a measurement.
{"property": "adsorption energy", "adsorbate": "CH2F2", "adsorbate_name": "difluoromethane", "adsorbate_formula": "CH2F2", "surface": "α-quartz SiO₂(0001) with 9.7 geminal silanols per nm²", "series": ["Adsorption of the fluoromethanes on α-quartz SiO₂(0001) with 9.7 geminal silanols per nm², changing the number of F", "Adsorption of compounds of C on α-quartz SiO₂(0001) with 9.7 geminal silanols per nm², changing the ligands", "Adsorption of CH2F2 on hydroxylated SiO₂, changing its form and face"], "definition": "The energy of the slab with one adsorbate, less those of the relaxed clean slab and the free adsorbate, so that a negative one means binding. It has no zero-point, thermal or spin–orbit term.", "method": "Plane-wave PAW DFT, with a dipole correction and Gaussian smearing of 0.01 eV, extrapolated to none. r²SCAN+rVV10 relaxed the slabs at a cutoff of 570 eV with the Γ point. rev-vdW-DF2, RPBE-D3, HSE06-D3 and ωB97M-V are self-consistent single points on those structures, at 510 eV (570 for ωB97M-V). D3 is the dftd3 library's, with zero damping for RPBE and Becke–Johnson damping for HSE06. The free adsorbate is in a box, at Γ. The DFT code's cutoffs are the middle of a smooth edge, and its single points have its search for lower electronic states. The slab's runs have no spin, and that with the adsorbate was tested for a magnetic state.", "slab": "The slab was cut from the bulk crystal, with five planes of Si. Its lowest layers are held at the bulk's places, and their cut bonds are capped with OH. Its top was annealed with the learned potential PET-MAD-S 1.6, and r²SCAN+rVV10 then chose among several forms. Its cell has 35 Si, 84 O and 28 H, and one adsorbate on one side, which is 0.70 per nm².", "search": "The learned potential PET-MAD with D3 proposed poses from 80 starts and 48 further moves. DFT took a few steps in 10 trials, and went on to relax 4. The search was for the whole molecule, and didn't look for its reactions, whose products may lie much lower. Starts were put in contact, so a barrier may lie between the gas and a structure here.", "known_errors": "Against 14 measured energies of small molecules on hydroxylated silica, r²SCAN+rVV10 failed our check. It missed them by 0.51 eV on average (95% of their mean), mostly binding too strongly, and changes between like cases by 0.30 eV (326%). The other methods' errors in the energies were 83% in rev-vdW-DF2, 78% in RPBE-D3, 101% in HSE06-D3 and 93% in ωB97M-V. All but one of those cases set a powder against the best site of a small patch of glass, which has deep hollows and strained Si. They leave out additions across a Si–O bond, by a rule made after the first results. On quartz, the one crystal, r²SCAN+rVV10's error was 5%. None of those adsorbates had F. In 76 adsorptions of molecules on silicon and, less often, its oxide and nitride, mostly weak ones, the mean differences from our values corrected to CCSD(T) were 8% (0.05 eV) for r²SCAN+rVV10, 10% for rev-vdW-DF2, 12% for ωB97M-V, 15% for RPBE-D3 and 17% for HSE06-D3. In 70 random cases, two searches that were at least as thorough as this one differed by over 0.05 eV in five (by up to 1.2 eV, or about 50%), and in a sixth only one of them found a minimum with the molecule whole. So a lower structure is missed in a few per cent or more. In 25 cases, 1.3 to 2 times the area moved the energy by 0.02 eV on average (1%), and 0.19 at most. In 27 cases on nine crystalline faces, a slab half as thick again moved it by 0.01 eV on average (1%) and 0.08 at most, but on rutile TiO₂(110) the thickness moved it by up to 0.3 eV (12%).", "adsorption_energy_eV": {"r²SCAN+rVV10": -0.3, "rev-vdW-DF2": -0.2, "RPBE-D3": -0.17, "HSE06-D3": -0.2, "ωB97M-V": -0.27}, "agreement": "The 5 functionals agree on the sign. They span 0.13 eV, or 43% of r²SCAN+rVV10's value.", "in_r²SCAN+rVV10": {"geometry": {"about": "A bond here is a distance within 0.4 Å of the sum of two covalent radii, or 0.3 Å with H.", "binding": "No atom of it is within bonding distance of the surface, and it has no ordinary hydrogen bond.", "pair_that_comes_nearest_to_a_bond_ang": {"adsorbate F to surface Si": 3.21}, "height_of_its_lowest_F_over_the_outermost_O_ang": 1.38, "its_most_changed_bonds_free_and_adsorbed_ang": {"C–F": [[1.36, 1.371], [1.359, 1.359]], "C–H": [[1.092, 1.09], [1.092, 1.091]]}, "largest_move_in_the_slab_but_for_H_ang": {"O": 0.09}, "shortest_distance_to_its_periodic_images_ang": 10.94}, "parts_of_the_energy_eV": {"straining_the_slab": 0.03, "straining_the_adsorbate": 0.01, "joining_the_two_in_those_shapes": -0.34}, "rVV10's_term_within_the_whole_eV": -0.13, "bader_charges_e": {"net_on_the_adsorbate's_atoms": -0.01}, "dipole_of_the_free_adsorbate_debye": 1.88, "shift_of_the_vacuum_level_on_adsorption_eV": -0.35, "vibrations": {"about": "Harmonic and unscaled. The slab is fixed. Modes against the surface are rough, and those under 100 cm⁻¹ aren't listed.", "free_per_cm": [3103, 3029, 1525, 1446, 1267, 1182, 1109, 1067, 528], "adsorbed_per_cm": [3133, 3050, 1522, 1439, 1260, 1181, 1103, 1037, 528, 111], "change_of_zero_point_energy_on_adsorption_eV": 0.02}, "structure": {"about": "In Å, from the slab's nearest atom, with z along the outward normal.", "cell_ang": [[12.878, 0.0, 0.0], [-6.439, 11.153, 0.0], [0.0, 0.0, 26.0]], "adsorbate": ["C -0.84 -2.00 2.19", "H -1.91 -2.17 2.03", "H -0.42 -2.52 3.05", "F -0.61 -0.67 2.32", "F -0.17 -2.43 1.07"], "nearest_atoms_of_the_slab": ["H 0.00 0.00 0.00", "O -2.87 -2.99 -0.20", "H -2.57 -1.23 -0.36", "H 2.10 -2.78 -0.28", "H 0.82 -4.72 -0.18", "O -0.67 -2.97 -1.71", "O 0.92 0.26 -0.17", "O -2.16 -0.35 -0.48", "O 1.77 -4.55 -0.18", "H -3.82 -3.18 -0.26", "O 2.53 -1.93 -0.50", "Si -1.92 -3.87 -1.21", "O -1.19 -5.12 -0.49", "Si 1.78 -0.67 -1.19"]}}, "orbital_levels_from_the_vacuum_eV": {"about": "A thin slab's edges differ from a thick crystal's, and may be those of either face. An empty level within 1.2 eV of the vacuum is left out.", "r²SCAN+rVV10": {"clean_slab_over_the_whole_zone": {"highest_filled": -8.37, "lowest_empty": -1.91}, "free_adsorbate": {"highest_filled": -8.54}, "with_the_adsorbate_on_the_mesh": {"highest_filled": -8.03, "lowest_empty": -1.56, "shares_of_those_on_the_adsorbate": [0.0, 0.01]}}, "HSE06": {"clean_slab_over_the_whole_zone": {"highest_filled": -9.29, "lowest_empty": -1.64}, "free_adsorbate": {"highest_filled": -9.6}, "with_the_adsorbate_on_the_mesh": {"highest_filled": -8.94, "lowest_empty": -1.29, "shares_of_those_on_the_adsorbate": [0.0, 0.02]}}}, "runs_below": "They are those on the slab with its adsorbate, and any that ran out of memory. The references' had like inputs, and are left out with their warnings. The first steps were stopped after six on purpose, which the DFT code can call a failure.", "run_times": ["search for poses with the learned potential PET-MAD-S 1.6.0 and D3 (152 atoms): 1,796 s on 16 vCPUs (AMD EPYC).", "r²SCAN+rVV10 first steps from several poses in the DFT code, 3 runs (152 atoms): 120 to 385 s each on 8 vCPUs (AMD EPYC).", "r²SCAN+rVV10 relaxation, 3 runs (152 atoms): 45 to 480 s each on 8 vCPUs (AMD EPYC, Intel Xeon).", "r²SCAN+rVV10 forces at displaced structures, for vibrations, in the DFT code (152 atoms): 1,075 s on 8 vCPUs (AMD EPYC).", "r²SCAN+rVV10 single point, 2 runs (152 atoms): 109 to 113 s each on 8 vCPUs (AMD EPYC).", "rev-vdW-DF2 and RPBE single points (152 atoms): 68 s on 8 vCPUs (Intel Xeon).", "HSE06 single point (152 atoms): 291 s on 8 vCPUs (AMD EPYC).", "ωB97M-V single point (152 atoms): 1,015 s on 8 vCPUs (AMD EPYC)."]}